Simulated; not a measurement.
{"formula": "Co3GaGe2", "space_group": "P6/mmm", "property": "surface energy and work function", "of": {"face": "(0 0 0 1)", "terminations": ["2 Ge, with Co3Ga at 1.93 Å beneath it as cut", "Co3Ga, with 2 Ge at 1.93 Å beneath it as cut"]}, "method": {"name": "r²SCAN on a slab", "program": "dft", "known_error": "In our r²SCAN tests on four faces of Fe and Ni, work functions were 0.25 to 1.0 eV too low, and Fe's mean surface energy matched measurement; other magnets' are untested."}, "notes": ["The surface stress is rough: in our test on one face of a metal, it went from 0.8 to 1.9 N/m with the mesh and the thickness.", "The moments are sizes, for each element's outermost atoms, however deep those lie. Each is within a sphere whose radius is about 0.4 of its atom's shortest bond, so a change in that bond at the face changes the value by that alone.", "The cut breaks 28.1 Co–Ge (2.40 Å) bonds per nm², for the two new faces together.", "The slab's two sides differ, so its energy and stress are their means, and any pair of numbers is in the order of the terminations.", "The slab is bare and stoichiometric. A learned potential (PET-OMat) chose its cut and starting positions, from which r²SCAN relaxed it, with its middle held. A reconstruction may have been missed, and no other thickness was tried.", "The remaining notes are on the crystal's structure and ground state.", "r²SCAN puts the magnetic metals Cr, Fe and Co too low in energy beside many of their compounds, so one that has been made can seem unstable, most of all where that element is among its competing phases.", "r²SCAN can give a metal moments that are too large, or that the real one lacks, and can choose the wrong order."], "caution": "Some of these results are doubtful; see the notes after them.", "values": {"mean_surface_energy_J_per_m2": 1.41, "work_function_eV": [4.91, 4.93], "mean_tensile_surface_stress_averaged_over_directions_N_per_m": 2.8, "outer_atoms_move_out_from_slab_middle_A": [{"Ge": 0.01}, {"Co": 0.02, "Ga": 0.37}], "moment_within_spheres_of_topmost_atoms_μB": [{"Co": 0.68}, {"Co": 1.65}], "their_moment_within_spheres_in_the_crystal_μB": [{"Co": {"least": 0.57, "greatest": 0.92}}, {"Co": {"least": 0.57, "greatest": 0.92}}]}, "structure": {"cell": {"a": 4.969, "c": 3.853}, "sites": [["Co", "3f", 0.5, 0, 0], ["Ga", "1a", 0, 0, 0], ["Ge", "2d", "1/3", "2/3", 0.5]], "relaxed_in": "r²SCAN", "starting_structure": "a calculated one, made by putting other elements into a structure from the Materials Project or the Crystallography Open Database and relaxing it with the learned potential PET-OMat", "slab": {"atoms": 24, "thickness_A": 15.4, "surface_cell": {"a": 4.91, "b": 5.0, "gamma": 119.4}}}, "ground_state": {"method": "r²SCAN", "program": "dft", "energy_above_hull_meV_per_atom": 10, "magnetic_order": "antiferromagnetic"}, "notes_on_the_results": {"notes": ["Those differ slightly, which adds to the error of any difference between the runs, and can by itself fail a check.", "The slab was started in the crystal's magnetic order, and no other was tried, but the spins of some Co atoms near a face turned over.", "Another cut of this face gives 1.64 J/m².", "The remaining notes are on the crystal's structure and ground state.", "In its magnetic order, a distortion strains the crystal by up to 1.2% and shifts atoms by up to 0.02 Å, which is averaged out in the structure that is given."]}, "run_times": {"this_property": ["The learned potential PET-OMat, first guess at the structure, which DFT may not use (12 atoms): 7 s on 4 vCPUs (AMD EPYC).", "The learned potential PET-OMat, screening and relaxations of candidate slabs, 3 runs (at most 96 atoms): from 61 s (1 face) to 2.4 min (11 faces) on 16 vCPUs (AMD EPYC), summing to 4.5 min.", "r²SCAN relaxation in a fixed cell (24 atoms, 64 k-points, spin-polarised, cell with vacuum, 4 steps): 8.6 min on 16 vCPUs (AMD EPYC).", "r²SCAN single point, 10 runs (spin-polarised): from 29 s (12 atoms, 1,296 k-points) to 9.2 min (48 atoms, 55 k-points, cell with vacuum) on 16 vCPUs (AMD EPYC), summing to 37 min.", "r²SCAN relaxation in a fixed cell, 6 runs (spin-polarised, cell with vacuum): from 89 s (24 atoms, 64 k-points, 4 steps) to 8.7 min (48 atoms, 32 k-points, 6 steps) on 16 vCPUs (AMD EPYC), summing to 32 min.", "Together these used 22 vCPU-hours.", "These runs were for 7 cuts of its faces together."]}}